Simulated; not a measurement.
{"formula": "V2MoO6", "space_group": "P4_2/mnm", "property": "relaxed structure and formation energy", "method": {"name": "r²SCAN+U (U = 1 eV on V and 2.7 eV on Mo)", "program": "dft", "known_error": "On oxides and halides with a U in our tests, it missed measured formation enthalpies by 0.03 eV per atom and volumes by 1% on average. Its competing phases and elements may have used any of our builds. Put on one zero, their energies agreed within 0.13 meV per atom in nine of ten, but about one magnetic run in fifty ended in another state."}, "notes": ["The hull is built from a list of measured and predicted phases of these elements, in the same method. Most of those were relaxed by a learned potential and then loosely by DFT, which in a few left the potential's cell as it was.", "The energies of the metals with a U, and of O₂, F₂ and Cl₂, each have a shift that is fitted to measured formation enthalpies.", "The states at the Fermi level are averaged over about 0.1 eV.", "A label such as O1 counts that element's sites, in the structure's order.", "The formation energy is relative to V's fitted energy, Mo's fitted energy and O₂'s fitted energy.", "Our list of phases has no other structure of this formula, so none was compared.", "r²SCAN+U can choose the wrong magnetic order, or give one to a crystal that really has none.", "A U can give moments to a compound with one d electron that really has none, as it does the metal SrVO₃, and VO₂, whose ions really pair."], "caution": "Some of these results are doubtful; see the notes after them.", "structure": {"cell": {"a": 4.527, "c": 9.125}, "sites": [["V", "4e", 0, 0, 0.334], ["Mo", "2a", 0, 0, 0], ["O", "4f", 0.304, 0.304, 0], ["O", "8j", 0.2991, 0.2991, 0.3311]], "relaxed_in": "r²SCAN+U (U = 1 eV on V and 2.7 eV on Mo)", "before_relaxation": {"source": "a guess, made by putting other elements into another crystal's structure, and relaxing or resizing it with learned potentials", "space_group": "P4_2/mnm", "cell": {"a": 4.525, "c": 9.094}, "sites": [["V", "4e", 0, 0, 0.3315], ["Mo", "2a", 0, 0, 0], ["O", "4f", 0.3008, 0.3008, 0], ["O", "8j", 0.3, 0.3, 0.3341]]}}, "values": {"formation_energy_eV_per_atom": -2.316, "energy_above_hull_meV_per_atom": 11, "band_gap_eV": 0.0, "states_at_fermi_level_per_eV_per_atom": 0.17, "unenhanced_sommerfeld_coefficient_mJ_per_K2_per_mol_of_atoms": 0.41, "density_g_per_cm3": 5.22, "volume_Å3_per_atom": 10.39, "magnetic_order": "ferromagnetic", "kind_of_order_is_decided_in_this_method": true, "net_moment_μB_per_formula_unit": 4.0, "dimensions_of_bonding": 3, "is_polar": false, "nearest_neighbours_Å": {"V–O": 1.91, "Mo–O": 1.95}, "neighbours": {"V": "6 O (2 at 1.91, 2 at 1.97 and 2 at 1.98 Å) [VO₆ octahedron, angles 79 to 100°]", "Mo": "6 O (2 at 1.95 and 4 at 2.01 Å) [MoO₆ octahedron, angles 80 to 100°]", "O1": "1 Mo at 1.95 Å and 2 V at 1.97 Å", "O2": "2 V at 1.91 and 1.98 Å and 1 Mo at 2.01 Å"}, "shortest_distances_of_other_pairs_Å": {"V–V": 3.03, "V–Mo": 3.05}, "lowest_mixture_of_other_formulas": [{"formula": "VO2", "space_group": "P2_1/c", "share_of_atoms": 0.667, "formation_energy_eV_per_atom": -2.465, "structure_is_from": "our own calculations"}, {"formula": "MoO2", "space_group": "P4_2/mnm", "share_of_atoms": 0.333, "formation_energy_eV_per_atom": -2.052, "structure_is_from": "the Materials Project"}], "energy_above_that_mixture_meV_per_atom": 11}, "notes_on_the_results": {"notes": ["A learned potential took the relaxation's first steps, and DFT finished it. Its relaxation looked for no distortion of lower symmetry, except any that an order of spins or orbitals brings. A separate calculation of its harmonic phonons, in the same method, gave an imaginary mode. That may mean that the crystal would distort at 0 K, but in a metal or a magnet it can also be only an error of that calculation. These values are for the structure as given.", "Through its 6 O, V shares edges with 1 V and 1 Mo, and corners with 4 V (V–O–V 131°) and 4 Mo. Through its 6 O, Mo shares edges with 2 V, and corners with 8 V.", "The relaxed crystal is itself among the listed phases, one built by analogy with a form of V₂WO₆.", "The gap depends on the magnetic order: on the k-points of the final runs in r²SCAN+U, an order with opposed spins at +13.8 meV per V or Mo atom has a gap of about 0.3 eV, where the given order has none.", "Occupations of the d shells' natural orbitals, out of 1 for each spin, with U = 2.7 eV on Mo and 1 eV on V: V, majority 0.98, 0.45, 0.36, 0.28, 0.26 and minority 0.27, 0.25, 0.12 × 2, 0.07; Mo, majority 0.97, 0.58, 0.42, 0.40, 0.36 and minority 0.35, 0.34, 0.22, 0.21, 0.14.", "The electrons with a U may settle in several states, and this is the lowest that a search found in this cell.", "It has no gap, as the valence and conduction bands overlap, by at least 0.44 eV.", "The crystal comes out as a metal with its U, which suits insulators: a U favours moments, and an order of charges or orbitals that would open a gap can be missed."]}, "run_times": {"relaxation_and_ground_state": ["The learned potential PET-OMat, first guess at the structure, which DFT may not use (18 atoms): 21 s on 4 vCPUs (Intel Xeon).", "r²SCAN+U single point, 11 runs (18 atoms): from 12 s (32 k-points, spin-polarised, light settings) to 36 s (75 k-points, spin-polarised) on 4 vCPUs (AMD EPYC), summing to 3.4 min.", "r²SCAN+U single point, 21 runs (spin-polarised): from 12 s (18 atoms, 144 k-points, light settings) to 99 s (36 atoms, 96 k-points) on 16 vCPUs, summing to 13 min.", "r²SCAN+U search for the lowest filling of the orbitals, 2 runs (18 atoms, 16 k-points, spin-polarised, light settings): 22 s to 6.5 min each on 4 vCPUs (AMD EPYC).", "r²SCAN+U relaxation, 8 runs (spin-polarised): from 43 s (18 atoms, 192 k-points, 4 steps) to 3.5 min (36 atoms, 60 k-points, 11 steps) on 16 vCPUs (AMD EPYC), summing to 14 min.", "r²SCAN+U single point with band energies, 6 runs (18 atoms, 486 k-points, spin-polarised): from 18 s (bands at 19 k-points) to 54 s (bands at 336 k-points) on 16 vCPUs (AMD EPYC), summing to 3.5 min.", "Together these used 8.7 vCPU-hours."]}}